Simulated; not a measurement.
{"formula": "InZrF5", "space_group": "P2_1/c", "property": "refractive index and optical absorption", "method": {"name": "r²SCAN by independent particles, moved to HSE06's gap, without excitons, local fields, phonons or spin–orbit coupling", "program": "dft", "known_error": "In our tests on 54 crystals with direct gaps over 1.2 eV, it missed the refractive index measured below the gap by 3% on average, while Abbe numbers were about a quarter too high, and absorption near the edge was often only half the measured."}, "notes": ["The onsets rest on HSE06's gap, which is too narrow in such halides, and leave out excitons, which lower a real edge and so take back part of that error. In our tests on five, that gap lay from 1.5 eV under the measured edge of absorption to 0.3 above it.", "Coordinates of k are in the reciprocal axes of the conventional cell.", "The remaining notes are on the crystal's structure and ground state.", "The gap of a halide in r²SCAN is typically 25 to 35% too narrow, by our tests."], "structure": {"cell": {"a": 7.361, "b": 7.972, "c": 7.894, "beta": 113.61}, "sites": [["In", "4e", 0.0185, 0.0951, 0.3006], ["Zr", "4e", 0.4871, 0.663, 0.662], ["F", "4e", 0.195, 0.7104, 0.5963], ["F", "4e", 0.226, 0.2178, 0.6793], ["F", "4e", 0.324, 0.0086, 0.9395], ["F", "4e", 0.477, 0.7128, 0.929], ["F", "4e", 0.485, 0.5627, 0.2051]], "relaxed_in": "r²SCAN", "starting_structure": "a guess, made by putting other elements into another crystal's structure, and relaxing or resizing it with learned potentials"}, "values": {"refractive_index_at_long_wavelengths": 1.81, "electronic_permittivity": 3.26, "refractive_index_at_589_nm": 1.86, "refractive_index_at_589_nm_by_polarisation": {"nearly perpendicular to the bc plane": 1.81, "along b": 1.88, "at 5° from c": 1.89}, "birefringence_at_long_wavelengths": 0.05, "birefringence_at_589_nm": 0.079, "abbe_number": 19, "onset_of_direct_absorption_at_1_per_μm_eV": 4.21, "onset_above_band_gap_eV": 0.02, "onset_of_direct_absorption_at_10_per_μm_eV": 4.24, "direct_absorption_at_589_nm_per_μm": 0, "efficiency_of_an_ideal_solar_cell_0.5_μm_thick_by_direct_absorption_percent": 0.0}, "ground_state": {"method": "r²SCAN", "program": "dft", "energy_above_hull_meV_per_atom": 6, "magnetic_order": "none"}, "notes_on_the_results": {"notes": ["Every transition is moved up by 0.57 eV, which makes the least direct gap 4.21 eV, as in HSE06. The band gap in HSE06 is 4.19 eV, and without phonons nothing is absorbed between the two.", "The transition across r²SCAN's least direct gap, at a point near k = (0, 0.17, 0), is weak: its Kane energy 2|p|²/m is 0.61 eV, as a mean over polarisations. The first transition at that point whose mean Kane energy is 1 eV or more lies 0.59 eV higher. But absorption is strong just above that gap, so the transition across the least direct gap doesn't describe the edge.", "Some polarisation reaches 1 per μm at 4.21 eV, and at 4.63 eV all of them do, a spread of 0.41 eV. The first polarisation lies along b and the last perpendicular to the bc plane, 90° apart.", "Up to 11 eV, the mean ε₂, smoothed, has peaks of 3.3 at 4.7 eV, 3.6 at 7.0 eV and 3.3 at 9.1 eV."]}, "run_times": {"this_property": ["HSE06 single point with band energies (28 atoms, 20 k-points, bands at 10 k-points): 60 s on 16 vCPUs (AMD EPYC).", "r²SCAN single point with independent-particle optics, 2 runs (28 atoms, 40 k-points): 39 s (1 k-point for the optics, 70 empty bands) and 20 min (109 empty bands) on 4 vCPUs (AMD EPYC).", "Together these used 99 vCPU-minutes."]}}